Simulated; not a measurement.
{"formula": "Li2Ti6O13", "space_group": "C2/m", "property": "doping limits", "method": {"name": "r²SCAN supercells of the charged native defects, at one k-point, corrected for their size, and set against HSE06's band edges", "program": "VASP 6.6.1, with our DFT code for the band edges and the permittivity, and pydefect 0.10.1 for the correction", "known_error": "Where two crystals' limits differed by 0.75 eV or more, the one with the lower value had reached the higher measured carrier density in 26 of 26 p-type pairs, mostly against three oxides, and 36 of 47 n-type ones, and in wide gaps the limits can be too hopeful by 0.7 eV or more."}, "notes": ["The limits are from vacancies of Li, Ti and O; interstitial Li, Ti and O; the antisites O on Li, O on Ti, Li on O, Ti on O, Ti on Li and Li on Ti. Of the sites of O, only three were calculated. Net charges are in brackets, with any spin. With its electrons paired, each is taken at its usual charges, or, if it has none, at growing charges of both signs, up to one that is too great for it, and beyond 4 only as far as its ions' full charges lead. Unpaired electrons are tried where one of those states has a level for them. A listed state needn't be the defect's stable one anywhere in the gap, and at a high charge may include carriers that the host traps beside it. The supercell has 63 atoms, and its images lie 9.5 Å apart. There, at one mean-value k-point, away from Γ, VASP relaxed 119 defect structures with PBEsol, and then, with r²SCAN, each defect's best at each charge that it held. A relaxation stops, often at its first step in the second functional, once it is predicted to gain under 4 meV more in the first or 8 meV in the second, and that gain is counted. One that runs out of steps may have up to 50 meV left. The size correction (after Kumagai and Oba) uses a static permittivity of 15 to 43 by axis.", "A limit is the Fermi level at which the first of these native defects costs nothing, and says nothing of whether a dopant dissolves or is shallow.", "The remaining notes are on the crystal's structure and ground state.", "In a wide-gap oxide of Ti, V, Nb, Ta, Mo or W, the gap in r²SCAN is typically 0 to 15% below the measured edge of absorption, by our tests."], "caution": "Some of these results are doubtful; see the notes after them.", "structure": {"cell": {"a": 15.377, "b": 3.743, "c": 9.163, "beta": 99.5}, "sites": [["Li", "4i", 0.049, 0, 0.7527], ["Ti", "4i", 0.115, 0, 0.0939], ["Ti", "4i", 0.167, 0, 0.4354], ["Ti", "4i", 0.2295, 0, 0.7711], ["O", "2a", 0, 0, 0], ["O", "4i", 0.0736, 0, 0.2879], ["O", "4i", 0.1292, 0, 0.6129], ["O", "4i", 0.1584, 0, 0.9049], ["O", "4i", 0.2389, 0, 0.2432], ["O", "4i", 0.2958, 0, 0.5725], ["O", "4i", 0.3531, 0, 0.8878]], "relaxed_in": "r²SCAN", "starting_structure": "a measured one from the Crystallography Open Database"}, "values": {"host_band_gap_eV": 4.63, "p_type_limit_above_valence_band_eV": 2.03, "n_type_limit_below_conduction_band_eV": 0.33, "growth_for_these_limits": "the best for each doping", "are_only_lower_bounds": true}, "ground_state": {"method": "r²SCAN", "program": "our DFT code", "energy_above_hull_meV_per_atom": 27, "magnetic_order": "none"}, "notes_on_the_results": {"notes": ["Aligned by the mean electrostatic potential, HSE06's valence-band top lies 0.66 eV below r²SCAN's, and its conduction-band bottom 0.57 eV above r²SCAN's, whose gap is 3.41 eV with the supercell's settings. HSE06 can make a gap this wide too narrow, and both limits too hopeful. In our tests the limits were up to 0.7 eV too hopeful in main-group oxides and nitrides, and the gaps fell shortest in salts, while those of titanates and a tantalate were about right. The chemical potentials are bounded by the crystal's competing phases, calculated in our DFT code with r²SCAN at 0 K, and by O₂ at 1000 K and 1 bar, with free energies from CODATA and the NIST-JANAF tables. Any lower form of its own formula is ignored. These energies put the crystal 27 meV per atom above its competing phases of other formulas, which is within the functional's error, so it is taken as level with them, which narrows the chemical potentials' range or fixes them.", "p-type limit: 2.03 eV, counted from the valence-band top into the gap. With the Fermi level there, interstitial Li (+) costs nothing. This is with chemical potentials, counted from the elements at 0 K, of −3.07 eV for Li, −7.78 eV for Ti and −1.10 eV for O, in equilibrium with O₂ gas at 1000 K and 1 bar, solid TiO₂ from the Materials Project and solid Li₂TiO₃ from the Materials Project.", "In that growth, with the Fermi level at the valence-band top, the formation energies, in the order in which the donors would pin it, are −2.03 eV for interstitial Li (+), −6.33 eV for interstitial Ti (4+), −4.61 eV for Li on O (3+), −4.50 eV for Ti on Li (3+), −2.94 eV for the O vacancy (2+), −5.43 eV for Li on O (4+, spin 1/2), −8.06 eV for Ti on O (6+), −2.22 eV for Ti on Li (2+, spin 1/2), −3.32 eV for interstitial Ti (3+, spin 1/2), −5.18 eV for Ti on O (5+, spin 1/2), −2.09 eV for Ti on O (4+), −0.24 eV for Li on O (2+, spin 1/2), −0.33 eV for O on Li (3+, spin 1), 0.46 eV for O on Li (2+, spin 1/2), 1.84 eV for O on Ti (5+, spin 1/2), 1.50 eV for Ti on O (3+, spin 1/2), 2.38 eV for O on Ti (4+, spin 1), 3.34 eV for O on Ti (3+, spin 1/2), 1.51 eV for the O vacancy (+, spin 1/2), 2.23 eV for O on Li (+), 4.75 eV for O on Ti (2+, spin 1), 5.13 eV for Ti on O (2+), 2.65 eV for Li on O (+) and 6.74 eV for O on Ti (+, spin 1/2). For a lower form of Ti on O (6+), a lower form of Ti on O (5+, spin 1/2) and Ti on O (7+) there is only a rough estimate from PBEsol, by which each would pin the Fermi level later. Interstitial Li (+) has 4 O at 1.85 to 2.08 Å.", "n-type limit: 0.33 eV, counted from the conduction-band bottom into the gap. With the Fermi level there, Li on Ti (3−) costs nothing. This is with chemical potentials, counted from the elements at 0 K, of −1.79 eV for Li, −2.62 eV for Ti and −3.68 eV for O, in equilibrium with solid TiO₂ from the Materials Project, solid Li₂TiO₃ from the Materials Project and solid Li₅Ti₇O₁₆ (structure by analogy). The limit depends on how stable solid Li₅Ti₇O₁₆ really is, for which only a predicted structure was used.", "In that growth, with the Fermi level at the conduction-band bottom, the formation energies, in the order in which the acceptors would pin it, are −0.99 eV for Li on Ti (3−), −0.26 eV for the Li vacancy (−), −0.24 eV for the Ti vacancy (4−), 0.12 eV for interstitial O (2−), 2.68 eV for the Ti vacancy (3−, spin 1/2), 2.11 eV for Li on Ti (2−, spin 1/2), 4.96 eV for O on Ti (4−), 6.01 eV for O on Ti (3−, spin 1/2), 3.06 eV for interstitial O (−, spin 1/2), 4.10 eV for O on Li (−), 9.41 eV for O on Ti (2−) and 11.66 eV for O on Ti (−, spin 1/2). Li on Ti (3−) has 4 O at 1.90 to 2.14 Å, where Ti had 5 O at 1.77 to 2.02 Å (of which 1 O is now 2.31 Å away).", "O on Li (4+) is left out, since it doesn't hold that charge here, and takes electrons from the valence band or from distant atoms. O on Li (3−), O on Li (2−), O on Ti (6−), O on Ti (5−), Li on O (−), Ti on O (2−) and Ti on O (−) are left out, since each doesn't hold that charge here, and gives electrons to the conduction band or to distant atoms. Whether a defect holds a charge was tested only in PBEsol or r²SCAN, so a state that is left out might be held with the Fermi level between r²SCAN's band edge and HSE06's. The n-type limit lies beyond r²SCAN's own band edge, so such a state could pin the Fermi level sooner. A hole or an electron in a wide orbital that is made of a band's own states is taken to move with that band's edge from r²SCAN to HSE06. The formation energies above include that change, which is 0.57 eV for the O vacancy (+, spin 1/2) and 0.57 eV for Li on O (2+, spin 1/2).", "A self-trapped electron in the perfect crystal, which isn't counted here, costs nothing with the Fermi level 0.43 eV below the conduction-band bottom, so by this method it pins the Fermi level there first."]}, "run_times": {"this_property": ["Our DFT code, r²SCAN single point (21 atoms, 36 k-points): 12 s on 4 vCPUs (Intel Xeon).", "Our DFT code, HSE06 single point with band energies (21 atoms, 25 k-points, bands at 5 k-points): 92 s on 16 vCPUs (Intel Xeon).", "Our DFT code, r²SCAN single point with band energies (21 atoms, 80 k-points, bands at 4 k-points): 22 s on 4 vCPUs (Intel Xeon).", "Our DFT code, r²SCAN DFPT Γ-point phonons, permittivity and Born charges with their ground state (21 atoms, 36 k-points, further k-points of its own for the field's response): 48 s on 16 vCPUs (AMD EPYC).", "pydefect, finite-size charge corrections, 159 runs: 1 to 4 s each on 4 vCPUs, summing to 6.5 min.", "Its runs, timed or not, include those on the perfect crystal, and any on an element, but not those behind its hull of competing phases."]}}